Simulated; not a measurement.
{"formula": "CaRhTeO6", "space_group": "P-31c", "property": "Bader charges", "method": {"name": "r²SCAN, with Bader's analysis of the density", "program": "our DFT code", "known_error": "In our tests on over 100 crystals, our DFT code's and VASP's mean charges of an element differed by 0.01 e in the median, and by about 0.3 e at most, in perchlorates, where our DFT code's match a calculation with all the electrons."}, "notes": ["Sites are numbered by element in the order of the structure's list, and are given only where an element's atoms differ by 0.05 e or more.", "A range is over the atoms of one site, which the magnetic order or its distortion makes unlike.", "A Bader charge is not an oxidation state: in a salt it's usually smaller, and in an alloy it also counts how the atoms share the space.", "Our own script averages the atoms' charges, and gives any maximum of the density on a bond between two like atoms of a non-metal or metalloid to those atoms.", "The values leave out spin–orbit coupling.", "The remaining notes are on the crystal's structure and ground state.", "The magnetic orders were compared without spin–orbit coupling, which is strong on Rh, and can change which is lowest.", "r²SCAN can choose the wrong magnetic order, or give one to a crystal that really has none."], "caution": "The crystal's structure or ground state is in some doubt; see the notes after the results.", "values": {"mean_charges_e": {"Ca": 1.68, "Rh": 1.66, "Te": 3.36, "O": -1.12}, "charges_of_unlike_sites_e": {"O": {"from": -1.15, "to": -1.07}}, "mean_basin_volumes_Å3": {"Ca": 12.3, "Rh": 11.0, "Te": 8.7, "O": 14.1}}, "structure": {"cell": {"a": 5.178, "c": 10.044}, "sites": [["Ca", "2b", 0, 0, 0], ["Rh", "2c", "1/3", "2/3", 0.25], ["Te", "2d", "2/3", "1/3", 0.25], ["O", "12i", 0.0073, 0.3696, 0.6433]], "relaxed_in": "r²SCAN", "starting_structure": "a calculated one from the Alexandria database"}, "ground_state": {"method": "r²SCAN", "program": "our DFT code", "energy_above_hull_meV_per_atom": 16, "magnetic_order": "ferromagnetic", "kind_of_order_is_decided_in_this_method": false}, "notes_on_the_results": {"notes": ["The remaining notes are on the crystal's structure and ground state.", "The magnetic order is undecided, since the lowest states are too close to rank with confidence.", "The gap depends on the order: in r²SCAN and on the same k-points, another state, with opposed spins and no net moment, has a gap that is 0.12 eV wider.", "A distortion to a lower symmetry strains the crystal by up to 1.3% and shifts atoms by up to 0.05 Å, which is averaged out in the structure that is given.", "Without a U, the gap in r²SCAN of a compound with moments on an open d shell can be several times too narrow."]}, "run_times": {"this_property": ["Our DFT code, r²SCAN single point with Bader charges (18 atoms, 180 k-points, spin-polarised): 35 s on 16 vCPUs (AMD EPYC)."]}}